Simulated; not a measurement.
{"film": "amorphous In–Ga–Zn oxide (In:Ga:Zn = 5:1:3)", "defect": "one added H", "series": "Added H atoms in amorphous In–Ga–Zn oxide (In:Ga:Zn = 5:1:3), from site to site", "method": "Plane-wave PAW DFT in our DFT code, at the one k-point (¼, ¼, ¼) and at the film's own fixed lattice. r²SCAN found the structures, with the middle of a smooth cutoff at 330 eV in the searches and then at 540 eV. HSE06, DD-PBE0 and HISS are single points at those structures, at 510 eV. DD-PBE0 has 1/ε∞ = 0.255 of exact exchange, by the film's calculated ε∞, and HISS is a double range-separated hybrid. An even number of electrons was relaxed without spin, and then tested for a lower magnetic state in r²SCAN, but in the hybrids only at saddles with a narrow gap. \"HSE06, relaxed\" is no single point, but has each structure converged again in HSE06. At each charge DFT relaxed starting structures about the site, and for a full shell that stayed there a learned potential proposed more. The lowest form at the site was taken, which needn't be the lowest in the cell. Where hops were searched, it then settled, step by step, into any lower minimum that it reaches with its electrons kept, either over less than 0.2 eV or, if that minimum is no hop away, by a way no higher than its lowest hop. Values are for the settled form unless they say otherwise. H was searched throughout one sphere, of radius 3.5 Å about an O, so its forms lie at different places. At +1 it's a hydroxyl. At −1 it was searched as H⁻ on metal, and separately as a hydroxyl beside two electrons that metals trap within 4.2 Å of the H, and a level takes the lower of those in each method unless it says otherwise. That second search mostly began by drawing two metals together as the O between them made way. It had no learned potential, hops or settling, so how fast its form arises is unknown, and charge 0 wasn't started from it. A hop moves an O or H by over 1.5 Å to another site, or changes what an H is bonded to. It keeps any trapped electrons at every minimum and saddle on its way, and in r²SCAN has a barrier back of at least 0.15 eV. Its barrier is r²SCAN's highest saddle over the start, with no zero-point energy or correction for images. Where it has several, those within 0.1 eV of that one were tested too, and some lower ones, as where its prefactor is large. Its rate adds the waiting time over any of them that lengthens the wait by a quarter or more in some method. An untested one may still be the slowest. A rate is along that one way, and counts no time in any minimum but the start. A hop's end may fall further. A single hop may be undone, so these aren't the activation energies of diffusion. Climbing-image nudged elastic bands (NEBs) ran towards the likeliest neighbouring minima. A saddle was sought at each hump, and any that converged was relaxed down both sides, until saddles, or NEBs with no hump, joined the two ends, or a few rounds had run. The lowest hops found are given, with each sort of end in turn. Rates are from harmonic transition-state theory with quantum modes and no thermal expansion, times Skodje and Truhlar's tunnelling factor for a parabolic barrier. A prefactor is one saddle's rate divided by exp(−barrier/kT), so it includes the zero-point energy, which the barrier leaves out. Every method's rate has r²SCAN's prefactor, in which any other mode within 15 cm⁻¹ of zero counts as 15. The modes are the whole cell's, at the lower cutoff. Structures and charges are r²SCAN's. In, Ga and Zn count as bonded to O within 2.65, 2.35 and 2.5 Å, and to H within 2.45, 2.2 and 2.25. A bond to O is broken or made if it passes that by 0.15 Å on both sides. Coordinates are in Å from the O, the vacant site, the H or the middle of two H.", "film's_making": "The film is modelled by 6 cubic, periodic and stoichiometric cells of 168 atoms, with no surface and no hydrogen of their own. A learned potential cooled each from a melt, at 10 K/ps from 1,900 to 700 K, at no pressure. 2 more of this film's cells were dropped for beginning to crystallise. r²SCAN relaxed the cells to zero pressure, though a cube keeps a shear stress of about 1 GPa, and aged them: it put a vacancy (neutral, and +2) or a proton at each O, or a hydride beside each metal atom, relaxed, undid that and relaxed again, and kept any form that was over 0.04 eV lower with no O–O or metal–metal bond. A wider search can still find lower ones. A sputtered or ALD film isn't made so, and its structure may differ.", "known_errors": "At 34 sites r²SCAN's search was repeated with twice the effort and another seed. Of their 50 lowest barriers, 37 stayed within 0.05 eV. The rest moved by a median of 24%, and three several-fold, mostly as the defect began in another form. At the full cutoff and with opposite finite differences, 12 hops' r²SCAN prefactors moved by 0.08 of a decade (root mean square; 20%), but the harmonic approximation itself wasn't tested. Converged again in cells eight times as large, in r²SCAN at the lower cutoff, 61 barriers moved by 0.10 eV (root mean square; 12% of their mean), and most where the defect rearranges the film widely. Nine more had saddles whose filled level lay over r²SCAN's conduction edge or within 0.3 eV of it, and at least four of those ionised. Even with their electrons kept at the defect, the nine fell by 25% on average (17% in HSE06 at those structures), and two by over 75%. At the same structures, 31 r²SCAN barriers differed in VASP by 0.05 eV (root mean square; 6%). Against the RPA at the same structures, 36 barriers of defects with H were on average 12% lower in r²SCAN, and 7 to 8% in HSE06 and DD-PBE0, while HISS's scattered by 12%. For 24 of bare vacancies, the root mean square difference was 5% in HSE06 and DD-PBE0, 10% in r²SCAN and 14% in HISS. ", "lab_check": "We found no measurement of single hops in a film, or of H⁻'s, so only H⁺'s long-range diffusion was tested. For H⁺ in crystalline In₂O₃, HSE06's diffusivity at 450 °C was 6 times the measured one, within our bar of 30 times, but its activation energy was 44% (0.21 eV) too high, which misses our bar of 25%. In amorphous InGaZnO₄, HSE06's diffusivity (a geometric mean of eight cells) was off from four measured ones by a factor of 12 (from the logarithms' root mean square), within the bar of 30, being about 12 times too low at 100 °C and 19 times too high at 400. Its activation energy was 54% (0.44 eV) over the slope through those four, which misses the bar of 25%, and the other methods' were 46 to 68% over. The search was widened after the first comparison, in which HSE06 had a factor of 14 and 61%. The four are from one study, by way of a later paper's figure, of films rich in H whose ratio we took to be 1:1:1, and don't lie on one line: deuterium's slope up to 200 °C is 0.89 eV, and H's from 300 °C is 1.29. In crystalline ZnO, where we set no bar as measured slopes disagree, HSE06's diffusivity at 300 °C was about 85 times two measured ones, which traps may lower. Models of films' anneals and transistors' drift that were built on like calculations have missed their tests against measurements.", "cell": {"atoms": "In40 Ga8 Zn24 O96", "side_Å": 12.97, "film's_density_g/cm³": 6.31}, "site": "cell 2, site 151, an O that was chosen at random, apart from its cell's others", "charges": [{"charge": "+1", "start": {"hydrogen_is": "a hydroxyl", "hydrogen": [{"nearest_O_Å": 0.966, "next_O_Å": 2.49, "between_those_O_Å": 3.29, "nearest_O's_metals": "Ga at 1.90 Å (4 O), Zn at 1.99 Å (4 O)", "Bader_charge_e": 0.59}]}, "search": "18 relaxations at neighbouring places, 40 NEBs and 45 saddles, after pooling with another search in this cell", "hops": [{"hop": "the proton moves to another O", "saddles_on_the_way": 1, "H_moves_Å": [2.27], "film's_change": {"furthest_move": "Ga by 1.03 Å", "move_over_0.5_Å": "1 Ga", "bonds_broken": "1 In–O and 1 Ga–O", "bonds_made": "1 Ga–O"}, "saddle": {"its_unstable_mode_moves_most": "H", "hydrogen": [{"nearest_O_Å": 1.016, "next_O_Å": 1.6, "between_those_O_Å": 2.5, "nearest_O's_metals": "Ga at 1.87 Å (4 O), Zn at 1.98 Å (4 O)", "Bader_charge_e": 0.61}], "atoms_within_3.5_Å_of_the_moving_H_xyz": "H 0.00 0.00 0.00; O 0.59 -0.80 -0.20; O -0.20 1.56 -0.29; Ga 2.04 0.36 -0.42; Zn -0.33 -1.69 -1.72; In -1.73 1.34 -1.68; O 0.26 -0.30 2.92; O 2.53 1.14 1.16; Zn -1.65 0.04 2.52; O -3.08 0.47 -0.39; O -1.08 -0.32 -2.94; Zn -0.88 3.05 0.65; O 2.41 1.57 -1.70", "imaginary_wavenumber_cm⁻¹": 50}, "end": {"hydrogen_is": "a hydroxyl", "hydrogen": [{"nearest_O_Å": 0.988, "next_O_Å": 1.75, "between_those_O_Å": 2.68, "nearest_O's_metals": "Zn at 1.92 Å (4 O), In at 2.18 Å (6 O)", "Bader_charge_e": 0.6}]}, "end_over_the_start_eV": {"r²SCAN": 0.35, "HSE06": 0.41, "DD-PBE0": 0.41, "HISS": 0.55, "HSE06, relaxed": 0.42}, "barrier_eV": {"r²SCAN": 0.64, "HSE06": 0.69, "DD-PBE0": 0.7, "HISS": 0.88, "HSE06, relaxed": 0.71}, "barrier's_range_across_methods": {"eV": 0.24, "percent_of_their_mean": 33}, "zero-point_change_eV": -0.07, "rates": {"100 °C": {"prefactor_THz": 40.0, "log10_of_the_rate_per_second": {"r²SCAN": 5.0, "HSE06": 4.2, "DD-PBE0": 4.1, "HISS": 1.7, "HSE06, relaxed": 4.0}, "range_in_decades": 3.3, "H's_rate_over_D's": 1.2}, "250 °C": {"prefactor_THz": 26.0, "log10_of_the_rate_per_second": {"r²SCAN": 7.3, "HSE06": 6.7, "DD-PBE0": 6.6, "HISS": 5.0, "HSE06, relaxed": 6.6}, "range_in_decades": 2.3, "H's_rate_over_D's": 1.2}, "400 °C": {"prefactor_THz": 21.0, "log10_of_the_rate_per_second": {"r²SCAN": 8.6, "HSE06": 8.1, "DD-PBE0": 8.0, "HISS": 6.7, "HSE06, relaxed": 8.0}, "range_in_decades": 1.8, "H's_rate_over_D's": 1.2}}}, {"hop": "the proton moves to another O", "saddles_on_the_way": 2, "at_the_highest": "a rearrangement on the way", "H_moves_Å": [3.35], "film's_change": {"furthest_move": "Zn by 1.94 Å", "move_over_0.5_Å": "1 Zn, 1 O and 1 Ga", "bonds_broken": "2 Zn–O", "bonds_made": "1 Ga–O and 3 Zn–O"}, "saddle": {"its_unstable_mode_moves_most": "Zn", "hydrogen": [{"nearest_O_Å": 0.985, "next_O_Å": 2.01, "between_those_O_Å": 2.95, "nearest_O's_metals": "Ga at 2.01 Å (4 O), Zn at 2.09 Å (4 O), Zn at 2.39 Å (3 O)", "Bader_charge_e": 0.59}], "moving_O's_metals": "In at 2.16 Å (6 O), In at 2.18 Å (6 O), In at 2.21 Å (6 O)", "atoms_within_3.5_Å_of_the_moving_O_xyz": "O 0.00 0.00 0.00; In -0.09 2.11 -0.44; In 1.81 -1.04 0.62; In -1.85 -0.36 1.15; Zn 0.70 -1.01 -2.32; O -2.09 1.87 0.52; O 2.35 -0.80 -1.52; O 1.54 -0.60 2.66; O 1.95 2.27 -0.98; O 0.21 2.78 1.75; O 1.16 -3.08 0.33; O -0.51 -2.40 -2.23; O -1.34 -2.18 2.16; O -1.14 0.33 3.15; In 0.75 1.27 3.05; O -0.50 2.15 -2.67", "imaginary_wavenumber_cm⁻¹": 104}, "end": {"hydrogen_is": "a hydroxyl", "hydrogen": [{"nearest_O_Å": 0.967, "next_O_Å": 2.61, "between_those_O_Å": 2.84, "nearest_O's_metals": "Ga at 2.10 Å (5 O), In at 2.17 Å (6 O), In at 2.42 Å (6 O)", "Bader_charge_e": 0.56}]}, "end_over_the_start_eV": {"r²SCAN": 0.13, "HSE06": 0.18, "DD-PBE0": 0.18, "HISS": 0.16, "HSE06, relaxed": 0.18}, "barrier_eV": {"r²SCAN": 0.93, "HSE06": 0.94, "DD-PBE0": 0.94, "HISS": 1.0, "HSE06, relaxed": 0.95}, "barrier's_range_across_methods": {"eV": 0.06, "percent_of_their_mean": 7}, "zero-point_change_eV": 0.01, "rates": {"100 °C": {"prefactor_THz": 3.9, "log10_of_the_rate_per_second": {"r²SCAN": 0.0, "HSE06": -0.1, "DD-PBE0": -0.1, "HISS": -0.9, "HSE06, relaxed": -0.3}, "range_in_decades": 0.8, "H's_rate_over_D's": 0.9}, "250 °C": {"prefactor_THz": 4.2, "log10_of_the_rate_per_second": {"r²SCAN": 3.6, "HSE06": 3.6, "DD-PBE0": 3.6, "HISS": 3.0, "HSE06, relaxed": 3.5}, "range_in_decades": 0.6, "H's_rate_over_D's": 1.0}, "400 °C": {"prefactor_THz": 4.2, "log10_of_the_rate_per_second": {"r²SCAN": 5.6, "HSE06": 5.6, "DD-PBE0": 5.6, "HISS": 5.2, "HSE06, relaxed": 5.5}, "range_in_decades": 0.5, "H's_rate_over_D's": 1.0}}}, {"hop": "the proton moves to another O", "saddles_on_the_way": 3, "H_moves_Å": [2.92], "film's_change": {"furthest_move": "Zn by 1.66 Å", "move_over_0.5_Å": "2 Zn and 5 O", "bonds_broken": "3 In–O and 3 Zn–O", "bonds_made": "5 Zn–O"}, "saddle": {"its_unstable_mode_moves_most": "H", "hydrogen": [{"nearest_O_Å": 1.193, "next_O_Å": 1.27, "between_those_O_Å": 2.46, "nearest_O's_metals": "Ga at 1.86 Å (4 O), Ga at 1.93 Å (4 O), Zn at 2.47 Å (4 O)", "Bader_charge_e": 0.62}], "atoms_within_3.5_Å_of_the_moving_H_xyz": "H 0.00 0.00 0.00; O 0.67 -0.98 -0.16; O -0.74 1.03 0.06; Zn -1.77 0.37 -1.56; Ga 2.38 -0.38 0.50; Ga -0.11 -2.33 0.85; Zn 1.53 0.31 -2.08; O -0.88 -1.29 2.16; Zn -1.89 0.89 1.69; O 2.48 1.06 -0.59; Ga 0.00 2.82 -0.12; O -0.17 0.05 -2.82; O 2.04 -0.10 2.26; O -2.66 -1.21 -0.96; Zn 0.36 -0.12 3.14", "imaginary_wavenumber_cm⁻¹": 730}, "end": {"hydrogen_is": "a hydroxyl", "hydrogen": [{"nearest_O_Å": 1.0, "next_O_Å": 1.73, "between_those_O_Å": 2.72, "nearest_O's_metals": "Ga at 1.90 Å (4 O), Ga at 1.99 Å (4 O), Zn at 2.27 Å (5 O)", "Bader_charge_e": 0.64}]}, "end_over_the_start_eV": {"r²SCAN": 0.72, "HSE06": 0.81, "DD-PBE0": 0.82, "HISS": 1.01, "HSE06, relaxed": 0.82}, "barrier_eV": {"r²SCAN": 0.97, "HSE06": 1.04, "DD-PBE0": 1.05, "HISS": 1.15, "HSE06, relaxed": 1.06}, "barrier's_range_across_methods": {"eV": 0.19, "percent_of_their_mean": 18}, "zero-point_change_eV": -0.12, "other_saddles_that_slow_it": [{"over_r²SCAN's_highest_eV": {"r²SCAN": -0.02, "HSE06": -0.01, "DD-PBE0": -0.01, "HISS": 0.01}, "imaginary_wavenumber_cm⁻¹": 220, "zero-point_change_eV": -0.06, "prefactor_THz": {"100 °C": 370.0, "250 °C": 320.0, "400 °C": 290.0}}], "rates": {"100 °C": {"prefactor_THz": 480.0, "log10_of_the_rate_per_second": {"r²SCAN": 1.4, "HSE06": 0.3, "DD-PBE0": 0.3, "HISS": -1.4, "HSE06, relaxed": 0.1}, "range_in_decades": 2.8, "H's_rate_over_D's": 2.5}, "250 °C": {"prefactor_THz": 180.0, "log10_of_the_rate_per_second": {"r²SCAN": 4.8, "HSE06": 4.1, "DD-PBE0": 4.0, "HISS": 2.9, "HSE06, relaxed": 3.9}, "range_in_decades": 1.9, "H's_rate_over_D's": 2.2}, "400 °C": {"prefactor_THz": 110.0, "log10_of_the_rate_per_second": {"r²SCAN": 6.7, "HSE06": 6.1, "DD-PBE0": 6.1, "HISS": 5.2, "HSE06, relaxed": 6.0}, "range_in_decades": 1.5, "H's_rate_over_D's": 2.0}}, "notes": ["Its rates, and H's over D's (in r²SCAN), count the other saddle given too, while the barrier and the prefactor beside them are those of r²SCAN's highest alone. A height over it is from single points at both saddles, as the search left them, with spin tested only at a narrow gap. Relaxed HSE06 takes HSE06's."]}, {"hop": "the proton moves to another O", "saddles_on_the_way": 3, "H_moves_Å": [3.1], "film's_change": {"furthest_move": "Zn by 1.76 Å", "move_over_0.5_Å": "2 Zn and 3 O", "bonds_broken": "1 In–O and 3 Zn–O", "bonds_made": "3 Zn–O"}, "saddle": {"its_unstable_mode_moves_most": "H", "hydrogen": [{"nearest_O_Å": 1.244, "next_O_Å": 1.28, "between_those_O_Å": 2.52, "nearest_O's_metals": "Ga at 1.91 Å (4 O), Zn at 2.02 Å (4 O), Zn at 2.11 Å (4 O)", "Bader_charge_e": 0.61}], "atoms_within_3.5_Å_of_the_moving_H_xyz": "H 0.00 0.00 0.00; O -1.20 0.21 0.26; O 1.22 -0.18 -0.33; Ga -0.90 2.10 0.19; Ga 1.51 -1.63 0.79; Zn 0.81 -1.44 -1.96; O 0.20 -2.61 -0.18; Zn -2.32 -0.57 -1.23; O 0.00 2.55 -1.31; O 0.18 2.45 1.60; O -0.94 -0.96 -2.62; O 1.15 -1.11 2.49; Zn -2.51 -0.18 1.86; Zn 3.02 0.48 -1.12", "imaginary_wavenumber_cm⁻¹": 1201}, "end": {"hydrogen_is": "a hydroxyl", "hydrogen": [{"nearest_O_Å": 0.974, "next_O_Å": 2.18, "between_those_O_Å": 3.15, "nearest_O's_metals": "Ga at 1.87 Å (4 O), Zn at 1.99 Å (5 O)", "Bader_charge_e": 0.61}]}, "end_over_the_start_eV": {"r²SCAN": 0.28, "HSE06": 0.33, "DD-PBE0": 0.33, "HISS": 0.32}, "barrier_eV": {"r²SCAN": 1.06, "HSE06": 1.1, "DD-PBE0": 1.11, "HISS": 1.11, "HSE06, relaxed": 1.12}, "barrier's_range_across_methods": {"eV": 0.05, "percent_of_their_mean": 5}, "zero-point_change_eV": -0.09, "rates": {"100 °C": {"prefactor_THz": 84.0, "log10_of_the_rate_per_second": {"r²SCAN": -0.4, "HSE06": -1.0, "DD-PBE0": -1.0, "HISS": -1.1, "HSE06, relaxed": -1.2}, "range_in_decades": 0.7, "H's_rate_over_D's": 6.8}, "250 °C": {"prefactor_THz": 18.0, "log10_of_the_rate_per_second": {"r²SCAN": 3.0, "HSE06": 2.6, "DD-PBE0": 2.6, "HISS": 2.5, "HSE06, relaxed": 2.5}, "range_in_decades": 0.5, "H's_rate_over_D's": 3.5}, "400 °C": {"prefactor_THz": 8.9, "log10_of_the_rate_per_second": {"r²SCAN": 5.0, "HSE06": 4.7, "DD-PBE0": 4.7, "HISS": 4.6, "HSE06, relaxed": 4.6}, "range_in_decades": 0.4, "H's_rate_over_D's": 2.7}}, "notes": ["At the end, relaxing in HSE06 led to another structure, with a move of 0.6 Å, so that has no value."]}]}, {"charge": "−1", "start": {"hydrogen_is": "H on metal", "hydrogen": [{"nearest_O_Å": 2.441, "its_metals": "Zn at 1.68 Å (4 O), Zn at 1.76 Å (4 O), Zn at 1.94 Å (4 O)", "Bader_charge_e": -0.43}]}, "search": "22 relaxations at neighbouring places, 18 NEBs and 22 saddles", "ionising": "It can give electrons to the conduction band, as it becomes a hydroxyl. In r²SCAN the lowest such way found has its top 0.59 eV over the start. That is only an upper bound, and has no rate, since the band lies well over its true edge at this k-point.", "hops": [{"hop": "H moves among the metals", "saddles_on_the_way": 2, "H_moves_Å": [2.46], "film's_change": {"furthest_move": "O by 0.80 Å", "move_over_0.5_Å": "2 O", "bonds_broken": "1 Zn–O", "bonds_made": "1 Zn–O"}, "saddle": {"its_unstable_mode_moves_most": "H", "hydrogen": [{"nearest_O_Å": 2.326, "its_metals": "Zn at 1.69 Å (3 O), Ga at 2.09 Å (4 O), Zn at 2.24 Å (4 O)", "Bader_charge_e": -0.45}], "atoms_within_3.5_Å_of_the_moving_H_xyz": "H 0.00 0.00 0.00; Zn 0.01 1.24 -1.14; Ga 1.43 -1.28 0.82; Zn -2.16 -0.07 0.62; O -1.82 -0.75 -1.24; O 0.71 2.33 0.34; O 0.87 -0.46 2.40; O 0.31 -2.63 0.06; Ga -0.71 -2.20 -1.49; Zn -0.36 2.05 1.86; O 2.75 -0.56 -0.30; O 1.39 0.93 -2.58; O -1.96 -1.66 1.77; O -1.84 1.02 2.51; O 0.66 -2.01 -2.73", "imaginary_wavenumber_cm⁻¹": 174}, "end": {"hydrogen_is": "H on metal", "hydrogen": [{"nearest_O_Å": 2.347, "its_metals": "Ga at 1.61 Å (4 O), Zn at 2.08 Å (4 O)", "Bader_charge_e": -0.44}]}, "end_over_the_start_eV": {"r²SCAN": 0.1, "HSE06": 0.07, "DD-PBE0": 0.07, "HISS": 0.09, "HSE06, relaxed": 0.08}, "barrier_eV": {"r²SCAN": 0.29, "HSE06": 0.26, "DD-PBE0": 0.26, "HISS": 0.25, "HSE06, relaxed": 0.26}, "barrier's_range_across_methods": {"eV": 0.04, "percent_of_their_mean": 16}, "zero-point_change_eV": -0.03, "rates": {"100 °C": {"prefactor_THz": 9.6, "log10_of_the_rate_per_second": {"r²SCAN": 9.1, "HSE06": 9.5, "DD-PBE0": 9.5, "HISS": 9.7, "HSE06, relaxed": 9.5}, "range_in_decades": 0.6, "H's_rate_over_D's": 1.4}, "250 °C": {"prefactor_THz": 8.1, "log10_of_the_rate_per_second": {"r²SCAN": 10.1, "HSE06": 10.4, "DD-PBE0": 10.5, "HISS": 10.5, "HSE06, relaxed": 10.4}, "range_in_decades": 0.4, "H's_rate_over_D's": 1.3}, "400 °C": {"prefactor_THz": 7.6, "log10_of_the_rate_per_second": {"r²SCAN": 10.7, "HSE06": 11.0, "DD-PBE0": 11.0, "HISS": 11.0, "HSE06, relaxed": 10.9}, "range_in_decades": 0.3, "H's_rate_over_D's": 1.2}}}, {"hop": "H moves among the metals", "saddles_on_the_way": 2, "H_moves_Å": [2.58], "film's_change": {"furthest_move": "Zn by 1.78 Å", "move_over_0.5_Å": "1 Zn", "bonds_broken": "1 In–O and 2 Zn–O", "bonds_made": "1 Zn–O"}, "saddle": {"its_unstable_mode_moves_most": "H", "hydrogen": [{"nearest_O_Å": 2.312, "its_metals": "Zn at 1.51 Å (2 O)", "Bader_charge_e": -0.31}], "atoms_within_3.5_Å_of_the_moving_H_xyz": "H 0.00 0.00 0.00; Zn 0.03 -0.72 1.32; O -2.00 0.55 -1.02; O 0.97 1.84 -1.22; O 2.19 -1.03 -1.20; Ga 2.42 0.74 -0.95; In -0.70 1.29 -2.40; Zn 0.76 -1.72 -2.25; O 1.59 -0.58 2.44; O -1.19 -2.13 1.79; Ga -2.61 1.64 0.36; O -1.27 2.57 1.22; Zn 0.09 3.16 -0.10; Zn -1.35 -3.02 -0.15", "imaginary_wavenumber_cm⁻¹": 202}, "end": {"hydrogen_is": "H on metal", "hydrogen": [{"nearest_O_Å": 2.288, "its_metals": "Zn at 1.52 Å (3 O)", "Bader_charge_e": -0.35}]}, "end_over_the_start_eV": {"r²SCAN": 0.22, "HSE06": 0.18, "DD-PBE0": 0.17, "HISS": 0.08, "HSE06, relaxed": 0.18}, "barrier_eV": {"r²SCAN": 0.41, "HSE06": 0.37, "DD-PBE0": 0.37, "HISS": 0.26, "HSE06, relaxed": 0.38}, "barrier's_range_across_methods": {"eV": 0.15, "percent_of_their_mean": 42}, "zero-point_change_eV": 0.0, "rates": {"100 °C": {"prefactor_THz": 2.1, "log10_of_the_rate_per_second": {"r²SCAN": 6.7, "HSE06": 7.3, "DD-PBE0": 7.4, "HISS": 8.8, "HSE06, relaxed": 7.2}, "range_in_decades": 2.0, "H's_rate_over_D's": 1.4}, "250 °C": {"prefactor_THz": 2.3, "log10_of_the_rate_per_second": {"r²SCAN": 8.4, "HSE06": 8.8, "DD-PBE0": 8.9, "HISS": 9.8, "HSE06, relaxed": 8.7}, "range_in_decades": 1.4, "H's_rate_over_D's": 1.3}, "400 °C": {"prefactor_THz": 2.5, "log10_of_the_rate_per_second": {"r²SCAN": 9.3, "HSE06": 9.6, "DD-PBE0": 9.7, "HISS": 10.4, "HSE06, relaxed": 9.6}, "range_in_decades": 1.1, "H's_rate_over_D's": 1.3}}}]}], "note_on_the_runs": "A run of rough relaxations has up to four, with the time of all and the steps of the longest.", "run_times": ["rough r²SCAN relaxations of a search, in our DFT code, 11 runs (169 atoms): 113 to 708 s each on 8 vCPUs (AMD EPYC).", "rough r²SCAN bands, with their saddles and descents, in our DFT code, 58 runs (169 atoms): 84 to 3,214 s each on 8 vCPUs (AMD EPYC, Intel Xeon).", "a rough r²SCAN saddle and its descents, in our DFT code (169 atoms): 336 s on 4 vCPUs (AMD EPYC).", "r²SCAN saddle search and single point, in our DFT code, 7 runs (169 atoms): 232 to 677 s each on 8 vCPUs (AMD EPYC).", "single points in HSE06, DD-PBE0, HISS, with the search for lower states, in our DFT code, 2 runs (169 atoms): 39 to 44 s each on one H100.", "HSE06 saddle search and single point, in our DFT code (169 atoms): 33 s on one H100.", "r²SCAN relaxation and single point, in our DFT code, 6 runs (169 atoms): 261 to 448 s each on 8 vCPUs (AMD EPYC, AMD EPYC 9755).", "HSE06 relaxation and single point, in our DFT code (169 atoms): 23 s on one H100.", "the whole cell's rough r²SCAN force constants, by finite differences, in our DFT code, 7 runs (169 atoms): 178 to 253 s each on one H200.", "the whole cell's rough r²SCAN force constants, by finite differences, in our DFT code, 3 runs (169 atoms): 189 to 210 s each on one H100.", "single points in HSE06, DD-PBE0, HISS, with the search for lower states, in our DFT code, 10 runs (169 atoms): 37 to 68 s each on one H200.", "HSE06 saddle search and single point, in our DFT code, 5 runs (169 atoms): 28 to 34 s each on one H200.", "HSE06 relaxation and single point, in our DFT code, 5 runs (169 atoms): 23 to 30 s each on one H200.", "single points in r²SCAN, HSE06, DD-PBE0, HISS, with the search for lower states, in our DFT code, 4 runs (169 atoms): 43 to 47 s each on one H100."]}